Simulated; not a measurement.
{"formula": "Ta3VMoSe10", "space_group": "R3m", "property": "band gap", "method": {"name": "HSE06, without phonons or spin–orbit coupling", "program": "dft", "known_error": "In our tests HSE06 left no gap in two magnets that are measured to have one of about 1 eV or more."}, "notes": ["The calculation keeps the crystal's symmetry, so it could miss a gap that needs orbitals or charges to order, or atoms to pair.", "Spin–orbit coupling, which is left out, can open a gap in a partly filled 4d or 5d shell.", "The remaining notes are on the crystal's structure and ground state.", "Without a U, r²SCAN+rVV10 can turn an insulating sulfide or selenide with moments into a metal, as r²SCAN did GaV₄S₈ in our tests, though most such metals had no gap in HSE06 either.", "r²SCAN+rVV10 can give a metal moments that are too large, or that the real one lacks, and can choose the wrong order."], "caution": "The crystal's structure or ground state is in some doubt; see the notes after the results.", "values": {"band_gap_eV": 0.0}, "structure": {"cell": {"a": 3.407, "c": 96.661}, "sites": [["Ta", "3a", 0, 0, 0], ["Ta", "3a", 0, 0, 0.1984], ["Ta", "3a", 0, 0, 0.5992], ["V", "3a", 0, 0, 0.3995], ["Mo", "3a", 0, 0, 0.7985], ["Se", "3a", 0, 0, 0.05], ["Se", "3a", 0, 0, 0.0823], ["Se", "3a", 0, 0, 0.2485], ["Se", "3a", 0, 0, 0.2832], ["Se", "3a", 0, 0, 0.4484], ["Se", "3a", 0, 0, 0.482], ["Se", "3a", 0, 0, 0.6493], ["Se", "3a", 0, 0, 0.684], ["Se", "3a", 0, 0, 0.8477], ["Se", "3a", 0, 0, 0.8824]], "relaxed_in": "r²SCAN+rVV10", "starting_structure": "a calculated one, made by putting other elements into a structure from the Materials Project or the Crystallography Open Database and relaxing it with the learned potential PET-OMat"}, "ground_state": {"method": "r²SCAN+rVV10", "program": "dft", "energy_above_hull_meV_per_atom": 26, "band_gap_eV": 0.0, "band_gap_with_spin_orbit_eV": 0.0, "magnetic_order": "ferromagnetic", "kind_of_order_is_decided_in_this_method": false}, "notes_on_the_results": {"notes": ["Neither spin has a gap at the Fermi level in HSE06.", "The remaining notes are on the crystal's structure and ground state.", "The crystal's relaxation moved far from the starting structure.", "The magnetic order is undecided, since the lowest states are too close to rank with confidence.", "Spin–orbit coupling takes the ground state's density of states at the Fermi level from 0.32 to 0.48 per eV per atom."]}, "run_times": {"this_property": ["HSE06 single point with band energies (15 atoms, 64 k-points, bands at 8 k-points, spin-polarised): 11 min on 16 vCPUs (Intel Xeon Platinum 8124M).", "HSE06 single point with band energies (15 atoms, 64 k-points, bands at 8 k-points, spin-polarised): 4.8 min on 32 vCPUs (Intel Xeon).", "PBEsol+U single point, 5 runs (15 atoms, 21 k-points, spin-polarised): 18 to 54 s each on 4 vCPUs, summing to 3.2 min.", "PBEsol+U search for the lowest filling of the orbitals (15 atoms, 21 k-points, spin-polarised, light settings): 19 min on 4 vCPUs (Intel Xeon 6975P-C).", "PBEsol+U single point (15 atoms, 21 k-points, spin-polarised): 1.9 min on 4 vCPUs (AMD EPYC).", "Together these used 7.2 vCPU-hours."]}}